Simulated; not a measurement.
{"formula": "CaLaRu6B4", "space_group": "Pmmm", "property": "orbital make-up of the electronic states", "method": {"name": "r²SCAN, with Löwdin's projections of the states", "program": "our DFT code", "known_error": "In our tests on 61 crystals, our DFT code and VASP agreed within 0.05 eV on a centre and 1 point on a share nine times in ten, but another choice of orbitals often changes a share by 10 to 60% of itself, and typically moves a centre by 0.1 eV, or by 0.3 for an early metal's d and 0.7 for a metal's p."}, "notes": ["Our DFT code projects the states on free atoms' orbitals, made orthogonal by Löwdin's method, and our own script averages over energy, so counts and shares are approximate.", "A shell's centre is the mean energy of the middle 80% of its filled states, over all its element's atoms, and its marks are the means around their 10% and 90% points. Its count includes its share of the bonds, so a formally empty shell has one too.", "Energies are from the Fermi level, and states are counted down to −12 eV, or −17 for La 5d and B 2p. A shell may have gaps between its marks, so its centre is a mean and needn't be a level. Weight in a distant band can pull a mark far out, and the centre too.", "Densities of states are of both spins, and are converged to about 5%, except beside narrow peaks and in dips. Those at the Fermi level are averaged over about 0.1 eV, so beside a steep edge they take in its tail.", "The rest of the states lies in shells that aren't named, such as most elements' outer s, or in no orbital, as between the atoms. Most metals' empty p shells aren't projected on, so their neighbours' counts and shares take in part of that weight.", "The empty d shell of Ca is projected on for the shares, and not for the counts.", "The d shells of Ca and La are wide enough to take in part of the neighbours' states, so their weight in the filled states and at the Fermi level can be too high.", "The f shell of La is empty in the free atom, so its count is mixed in from other states, and its weight in the filled states and at the Fermi level depends much on the projection."], "caution": "The crystal's structure or ground state is in some doubt; see the notes after the results.", "structure": {"cell": {"a": 2.986, "b": 5.574, "c": 9.612}, "sites": [["Ca", "1a", 0, 0, 0], ["La", "1g", 0, 0.5, 0.5], ["Ru", "1d", 0.5, 0, 0.5], ["Ru", "1f", 0.5, 0.5, 0], ["Ru", "4v", 0.5, 0.244, 0.2447], ["B", "2q", 0, 0, 0.3334], ["B", "2r", 0, 0.5, 0.168]], "relaxed_in": "r²SCAN", "starting_structure": "a calculated one, made by putting other elements into a structure from the Materials Project or the Crystallography Open Database and relaxing it with the learned potential PET-OMat"}, "values": {"filled_shells": {"La 5d": {"electrons_per_atom": 2.1, "centre_eV": -2.62, "lower_mark_eV": -7.4, "upper_mark_eV": -0.7}, "La 4f": {"electrons_per_atom": 0.3, "centre_eV": -1.43, "lower_mark_eV": -4.0, "upper_mark_eV": -0.3}, "Ru 4d": {"electrons_per_atom": 7.3, "centre_eV": -2.42, "lower_mark_eV": -5.5, "upper_mark_eV": -0.4}, "B 2p": {"electrons_per_atom": 2.4, "centre_eV": -3.69, "lower_mark_eV": -5.8, "upper_mark_eV": -1.2}}, "states_at_the_fermi_level_per_eV_per_atom": 0.67, "mean_states_per_eV_per_atom_in_ranges_from_the_fermi_level": {"−1.5 to 0 eV": 1.07, "−0.3 to 0 eV": 0.84, "0 to 0.3 eV": 0.6, "0 to 1.5 eV": 0.37}, "shares_at_the_fermi_level_percent": {"Ru 4d": 82, "B 2p": 9, "Ca 3d": 2, "La 5d": 2, "La 4f": 1, "the rest": 4}, "states_at_the_fermi_level_per_eV_per_atom_of_its_element": {"Ca 3d": 0.16, "La 5d": 0.14, "La 4f": 0.068, "Ru 4d": 1.09, "B 2p": 0.18}}, "ground_state": {"method": "r²SCAN", "program": "our DFT code", "energy_above_hull_meV_per_atom": 55, "magnetic_order": "antiferromagnetic", "kind_of_order_is_decided_in_this_method": false}, "notes_on_the_results": {"notes": ["Within 1.5 eV of the Fermi level the density of states, per eV and atom and averaged over about 0.1 eV, is highest (1.35) at −0.60 eV. It stays above half of that from −1.63 to −0.03 eV, which reaches beyond those 1.5 eV. Within 1.5 eV of the Fermi level it is lowest (0.19) at +1.35 eV.", "The remaining notes are on the crystal's structure and ground state.", "The magnetic order is undecided, since the lowest states are too close to rank with confidence. DFT often gives a metal weak moments that the real one lacks, so this one's may not be real.", "The ground state leaves out spin–orbit coupling, which is strong on Ru, and can change or remove the moments, and with them the order and any gap."]}, "run_times": {"this_property": ["Our DFT code, r²SCAN single point with density of states, 2 runs (24 atoms, 252 k-points, 1,056-point k-mesh for the density of states, spin-polarised): 2.4 to 2.6 min each on 16 vCPUs (AMD EPYC).", "Of these, the runs added for the analysis of the shells (methods run: r²SCAN) used 39 vCPU-minutes.", "Of these, the runs added for the analysis of the Fermi level (methods run: r²SCAN) used 42 vCPU-minutes.", "A calculation may also rest on runs that weren't added for it."]}}